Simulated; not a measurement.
{"formula": "Ag2In2SeS3", "space_group": "C2", "property": "point defect", "of": {"defect": "Se on S's site", "site": ["S", "4c", 0.2479, 0.2338, 0.2631]}, "method": {"name": "HSE06 supercell at one k-point, with the atoms held where r²SCAN+rVV10 left them after a search in PBEsol, and corrected for its size", "program": "VASP 6.6.1, with our DFT code for the band gap and the permittivities, and pydefect 0.10.1 for the correction", "known_error": "This sort of defect wasn't checked systematically, but donors' levels deeper than 0.1 eV were 0.3 eV from measured ones on average, and anion vacancies' 0.5 eV."}, "notes": ["Charges from +2 to −2 were calculated, in a supercell of 48 atoms whose images lie 10.9 Å apart. There, at one mean-value k-point, away from Γ, VASP relaxed 16 defect structures with PBEsol, and then, with r²SCAN+rVV10, the best at each charge that the defect held. A relaxation stops, often at its first step in the second functional, once it is predicted to gain under 4 meV more in the first or 8 meV in the second, and that gain is counted. One that runs out of steps may have up to 50 meV left. The size correction (after Kumagai and Oba) uses a static permittivity of 9.8 to 10.5 by axis. Of two sites it is on the one that is lowest at a charge of 0, by 0.01 eV in PBEsol. Its other charges were started only there, and on another site its levels may differ.", "VASP then ran HSE06 on one of the defect's structures and on the perfect cell, with the atoms held. Those are the states that were stable in r²SCAN or might become so, and the hybrid hasn't tested any other charge. The valence-band top is the perfect cell's highest level, moved by r²SCAN's step from its k-point to the true top, and the gap of 1.3 eV is HSE06's by our DFT code.", "An electron that might trap itself beside it wasn't sought. Only the nearest neighbours are listed, so longer bonds may be left out.", "The remaining notes are on the crystal's structure and ground state.", "r²SCAN+rVV10 puts Cu's and Ag's filled d levels too high, so such a compound's gap is typically 0.6 to 1.1 eV too narrow, and can close."], "structure": {"cell": {"a": 12.827, "b": 5.879, "c": 5.974, "beta": 117.4}, "sites": [["Ag", "4c", 0.1346, 0, 0.8647], ["In", "4c", 0.1251, 0.4866, 0.377], ["Se", "2a", 0, 0.7459, 0], ["S", "2b", 0, 0.2502, 0.5], ["S", "4c", 0.2479, 0.2338, 0.2631]], "relaxed_in": "r²SCAN+rVV10", "starting_structure": "a calculated one from the Open Quantum Materials Database"}, "values": {"host_band_gap_eV": 1.34, "stable_charges": [0], "transition_levels": []}, "ground_state": {"method": "r²SCAN+rVV10", "program": "our DFT code", "energy_above_hull_meV_per_atom": 7, "magnetic_order": "none"}, "notes_on_the_results": {"notes": ["The defect is neutral at every Fermi level, with no level found in the gap. No positive state was found to be stable in the gap. No negative state was found to be stable in the gap.", "Counting from the valence-band top, the study from r²SCAN+rVV10's energies, in the same gap, has no level in the gap.", "At a charge of 0, it has 2 In at 2.57 Å and 2 Ag at 2.64 Å, where S had 2 In at 2.48 Å and 2 Ag at 2.53 Å."]}, "run_times": {"this_property": ["Our DFT code, r²SCAN single point, 2 runs (8 atoms): 11 s (48 k-points) and 28 s (200 k-points) on 4 vCPUs (AMD EPYC).", "Our DFT code, r²SCAN single point with band energies (8 atoms, 128 k-points, bands at 194 k-points): 14 s on 16 vCPUs (AMD EPYC).", "Our DFT code, r²SCAN single point with band energies, 2 runs (8 atoms): 16 s (128 k-points, bands at 5 k-points) and 19 s (5×5×5 k-mesh, bands at 4 k-points) on 4 vCPUs (AMD EPYC).", "Our DFT code, HSE06 single point with band energies (8 atoms, 75 k-points, bands at 1 k-point): 1.7 min on 16 vCPUs (AMD EPYC).", "Our DFT code, r²SCAN DFPT Γ-point phonons, permittivity and Born charges with their ground state (8 atoms, 200 k-points, further k-points of its own for the field's response): 1.9 min on 16 vCPUs (AMD EPYC).", "pydefect, finite-size charge corrections, 12 runs: 2 to 3 s each on 4 vCPUs (AMD EPYC), summing to 30 s.", "Its runs, timed or not, include those on the perfect crystal, and the semilocal search for the defect's structures."]}}